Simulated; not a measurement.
{"formula": "Cs7Au5H2", "space_group": "Immm", "property": "optical response and colour of a metal", "method": {"name": "r²SCAN", "program": "dft", "known_error": "In our tests on 21 metals, its reflectance near 633 nm missed the measured one by 4 percentage points in the median, but by 19 to 28 in copper, TiN and AuAl₂, and in an earlier test by 38 in VN."}, "notes": ["The spectrum is that of independent particles, without local fields or spin–orbit coupling. The free electrons' damping isn't calculated, but taken as 0.1 eV. The transitions between bands are smeared by 0.1 eV, and their lifetimes, which would smooth peaks and dips, are left out.", "A reflectance is a flat surface's at normal incidence, and the colour is that of its mirror reflection in daylight. They and ε are means over polarisations. The film is free-standing and has that mean ε, and the sunlight is AM1.5G. The sphere is far smaller than the wavelength, and a value for a range is a mean over photon energy. The dip is the lowest clear local minimum from 390 to 750 nm, and its place is only rough.", "r²SCAN puts the filled d bands of Au too high, so any transitions from them begin too low, in a true metal by some tenths of an eV.", "The lowest plasmon is taken as the first energy at which ε₁ rises through zero with an ε₂ under 2, or under 5 if that zero is sharp. The strongest peak of energy loss can lie far higher."], "structure": {"cell": {"a": 6.265, "b": 9.31, "c": 18.146}, "sites": [["Cs", "2a", 0, 0, 0], ["Cs", "4h", 0, 0.2093, 0.5], ["Cs", "8l", 0, 0.2792, 0.1846], ["Au", "2d", 0.5, 0, 0.5], ["Au", "4i", 0, 0, 0.3294], ["Au", "4j", 0.5, 0, 0.1344], ["H", "4g", 0, 0.3236, 0]], "relaxed_in": "r²SCAN", "starting_structure": "a calculated one, made by putting other elements into a structure from the Materials Project or the Crystallography Open Database and relaxing it with the learned potential PET-OMat"}, "values": {"unscreened_plasma_energy_of_free_electrons_eV": 1.72, "least_unscreened_plasma_energy_over_polarisations_eV": 1.03, "polarisation_of_plasmon_and_onset": "along a", "lowest_plasmon_eV": 6.3, "interband_onset_eV": null, "reflectance_percent": {"450 nm": 12, "550 nm": 8, "633 nm": 7, "650 nm": 7}, "permittivity_at_633_nm": {"ε1": 2.1, "ε2": 1.3}, "dip_in_reflectance": {"wavelength_nm": 600, "reflectance_percent": 7}, "interband_ε2": {"0.5 eV": 13, "0.75 eV": 7.8, "1 eV": 7.1, "1.25 eV": 2.8, "1.5 eV": 1.8, "2 eV": 1.3, "3 eV": 0.49, "5 eV": 4.2}, "colour_CIELAB": {"L*": 33, "a*": 5, "b*": -13, "C*": 14}, "sunlight_absorbed_by_an_opaque_piece_percent": 77, "daylight_through_a_10_nm_film_percent": 89, "width_of_hyperbolic_range_eV": 0.0, "absorption_of_a_small_sphere_in_water_um2_per_um3": {"400 to 700 nm": 4.7, "700 to 1350 nm": 20}, "mean_interband_ε2_from_800_to_2500_nm": 5.8}, "ground_state": {"method": "r²SCAN", "program": "dft", "energy_above_hull_meV_per_atom": 54, "magnetic_order": "none"}, "notes_on_the_results": {"notes": ["The free electrons' plasma energy is 1.72 eV (2.2 along a, 1.7 along b and 1.0 along c). The plasmon is given for light polarised along a, where the crystal conducts best. That polarisation's ε₁ first rises through zero at 1.52 eV, but with an ε₂ of 2.2 that is too damped to count as a plasmon. With such a loss a zero counts only if its width is under a fifth of its energy, and this one's width is 0.75 eV. The lowest zero that is sharp, or has little loss, is the plasmon at 6.30 eV. By axis, the lowest plasmons are: 6.30 eV (a zero at 1.52 eV is too damped) along a, 1.37 eV along b and 1.54 eV along c.", "Up to 8 eV, the mean ε₂ of the transitions between bands has local peaks of 5.8 at 3.6 eV and 5.5 at 4.3 eV. For light polarised along a, the ε₂ of the transitions between bands is already over 1 at 0.3 eV, the lowest energy that is looked at, so no onset is given. But it falls under 1 higher up. Counting only energies below 5 eV, it stays there longest from 2.08 eV, and that stretch ends at 3.09 eV. A clear window, in which it stays under 1 just above the plasmon, is looked for only where the plasmon lies under 5 eV.", "At 633 nm, depending on the polarisation, it reflects 6% along a, 8% along b and 8% along c, a contrast of 2 points.", "Between 0.5 and 5 eV, a small sphere of it in water absorbs with its most prominent peak at 1.20 eV, where its cross-section for each volume is 31 μm² per μm³ and ε is −1.9 + 3.1i for the polarisation that absorbs most. By 5 eV that cross-section has risen further, to 48. The sphere's plasmon needs ε₁ near −3.5 and a small ε₂.", "From 6.67 eV to 7.30 eV, ε₁ is negative for one polarisation and positive for another, and that is the widest of several such stretches. But to count as hyperbolic it has to be larger in size than ε₂ in both, and no such range is 0.05 eV wide. Within that stretch it comes nearest at 6.76 eV, where ε is 0.71 + 1.3i along a, −0.18 + 2.6i along b and 0.43 + 1.4i along c."]}, "run_times": {"this_property": ["r²SCAN single point with independent-particle optics (14 atoms, 135 k-points, 220 bands, k·p interpolation between the k-points): 69 s on 16 vCPUs (Intel Xeon)."]}}